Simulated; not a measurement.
{"series": "Decomposition of Ir(cod)(L) in the gas", "what_changes": "the ligand L", "about": "These values are gathered from the members' own records, and the series may have further members that aren't given here. A pair of members is compared in the methods that have both. The methods disagree on it if two put it in opposite orders, each by more than any stated margin, and it's otherwise too close to tell if one is within that margin. Signs are counted likewise. A percentage is null where the mean size is within the margin. Agreement between methods doesn't show that they're right.", "quantities": [{"quantity": "log10 of the forward rate per second of the first step of decomposition, or of a ceiling on it, at 300 °C", "methods_and_checks": ["Single points in Gaussian bases in the DFT code, on PBE0-D3(BJ) structures, for the single steps that a search with the learned potential OrbMol-v2 found likeliest. Saddles have transition-state theory's rates, and bonds that break without one a ceiling, from rejoining at every collision. The rates are for 10 Pa of the vapour in 100 Pa of N2, and are forward ones alone, so less is lost where the products rejoin. Surfaces, chains and routes of several steps aren't counted, and can be far faster. Against 5 measured rates of silanes' and aluminium alkyls' eliminations at high pressure, the rates were off by a mean factor of 18.1 in ωB97M-V, 19.8 in PBE0-D3(BJ) and 86.0 in r²SCAN-D4. As free-energy barriers, in ωB97M-V, 8 differences between them of over 0.2 eV (0.68 on average) were 29% off, and 100% had the right sign. So ωB97M-V missed our pass mark (tenfold, with differences under 50% off and 85% right in sign). No transition metal's rate was checked, nor the slowing at low pressure."], "members": [{"member": "Ir(EtCp)(cod)", "note": "In ωB97M-V at 300 °C the fastest is Ir(EtCp)(cod) → Ir(cyclo[C(CH2)CHCHCHCH])(cod) + CH3, which has only a ceiling. It's for single molecules, with no oligomer counted. Its own record has doubts.", "ωB97M-V": -12.0, "PBE0-D3(BJ)": -10.6, "r²SCAN-D4": -7.7, "ωB97M(2)": -12.2}, {"member": "Ir(MeCp)(cod)", "note": "In ωB97M-V at 300 °C the fastest is Ir(MeCp)(cod) → IrH(cod) + cyclo[C(CH2)CHCHCHCH], which has the rate of its saddle. It's for single molecules, with no oligomer counted. Its own record has doubts.", "ωB97M-V": -17.2, "PBE0-D3(BJ)": -15.3, "r²SCAN-D4": -14.2, "ωB97M(2)": -16.8}, {"member": "Ir(acac)(cod)", "note": "In ωB97M-V at 300 °C the fastest is Ir(acac)(cod) → Ir(CH3)(cod) + CH3C(O)CHCO, which has only a ceiling. It's for single molecules, with no oligomer counted. Its own record has doubts.", "ωB97M-V": -7.2, "PBE0-D3(BJ)": -7.1, "r²SCAN-D4": -6.9, "ωB97M(2)": -7.9, "CCSD(T)": -7.2}, {"member": "Ir(cod)Cp", "note": "In ωB97M-V at 300 °C the fastest is Ir(cod)Cp → Ir(cyclo[CH2CH2CHCHCH2CHCHCH])Cp + H, which has only a ceiling. It's for single molecules, with no oligomer counted. Its own record has doubts.", "ωB97M-V": -17.6, "PBE0-D3(BJ)": -16.1, "r²SCAN-D4": -15.3, "ωB97M(2)": -17.7}], "agreement": {"margin": 0.5, "all methods": {"on_each_member's_sign": {"agree": 4, "disagree": 0}, "on_each_pair's_order": {"agree": 5, "disagree": 0, "too_close_to_tell": 1}}, "PBE0-D3(BJ) against ωB97M-V": {"on_each_member's_sign": {"agree": 4, "disagree": 0}, "on_each_pair's_order": {"agree": 5, "disagree": 0, "too_close_to_tell": 1}, "mean_difference": 1.22, "mean_absolute_difference_as_percent_of_the_mean_size": 9.1, "mean_absolute_difference_in_changes_between_members_as_percent_of_their_mean_size": 15.1}, "r²SCAN-D4 against ωB97M-V": {"on_each_member's_sign": {"agree": 4, "disagree": 0}, "on_each_pair's_order": {"agree": 5, "disagree": 0, "too_close_to_tell": 1}, "mean_difference": 2.48, "mean_absolute_difference_as_percent_of_the_mean_size": 18.3, "mean_absolute_difference_in_changes_between_members_as_percent_of_their_mean_size": 34.9}, "ωB97M(2) against ωB97M-V": {"on_each_member's_sign": {"agree": 4, "disagree": 0}, "on_each_pair's_order": {"agree": 5, "disagree": 0, "too_close_to_tell": 1}, "mean_difference": -0.15, "mean_absolute_difference_as_percent_of_the_mean_size": 2.6, "mean_absolute_difference_in_changes_between_members_as_percent_of_their_mean_size": 9.3}}}]}